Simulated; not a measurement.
{"material": "amorphous SiO₂/largely crystalline HfO₂ with an oxide layer of 50% Ba and 50% La", "family": "dipole layers between amorphous silica and largely crystalline hafnia", "design": {"dopant": "Ba", "codopant": "La", "share": 50}, "added_cations_1e14_per_cm2": {"Ba": 3.63, "La": 3.63}, "method": "Learned potentials made this structure. NEP89 quenched the two films, and PET-MAD relaxed them, and then, with every mass set to 25 u, melted the middle of the stack at 5000 K, held it at 3200 K for 4.5 ps, cooled it to 1400 K in 9 ps and then to 100 K, and relaxed it. r²SCAN at 500 eV (PAW, Γ point, dipole correction) then relaxed it for up to 12 steps, towards 0.12 eV/Å. Atoms tagged 0 stayed where the potentials put them, and those tagged 2 moved as one body. The undoped stacks' and crystalline oxides' values were calculated beforehand in the DFT code, with the same PAW files. A threshold shift is the vacuum step of a blank, which is the same stack with a layer of HfO₂, less this stack's.", "check_against_measurements": "This method missed its check: for six elements, differences between mean shifts were 0.32 V off, where 0.25 was allowed and predicting no change gives 0.44. That supports a large change's direction, and not its size. The other quantities are unchecked. No measured shift was compared for Ba.", "limits": "There is no silicon channel, gate metal or fixed charge, and the layer was put at the interface by hand. The potentials have no explicit long-range electrostatics. PET-MAD's energies favour large dipoles more than r²SCAN's do, so it probably exaggerates differences between layers. The slab's free faces can set its gap. The melt's height is fixed by an assumed volume for each oxide, which the added thickness mostly repeats.", "note": "This is one small glass. Its step scatters from glass to glass by 0.6 to 1.2 V, depending on the layer, so only the mean of many is a prediction. A state's shares are as the DFT code divides it among the atoms, and another division would give other shares.", "zero_of_the_shifts": "The blank only adds HfO₂ to HfO₂, which should shift nothing, yet its vacuum step lies 0.26 ± 0.05 V from that of the stack with no layer, for an unknown cause. So the zero of these shifts is unsure by about that much, and those from the blank were mostly more negative than the measured ones.", "threshold_shift_of_all_cells_V": {"mean": -1.017, "standard_error": 0.071, "cells": 128, "mean_from_the_stack_with_no_layer": -0.752}, "r2SCAN": {"vacuum_step_hafnia_less_silica_eV": -0.248, "slab_gap_eV": 4.101, "highest_filled_state_shares": {"Si": 0.0, "O": 0.95, "Hf": 0.05, "La": 0.0, "Ba": 0.0}, "lowest_empty_state_shares": {"Si": 0.04, "O": 0.54, "Hf": 0.01, "La": 0.26, "Ba": 0.15}, "threshold_shift_V": -1.844, "largest_force_left_eV_per_angstrom": 0.107, "dopants": {"Ba": {"effective_coordination_number": 5.49, "oxygen_bond_angstrom": 2.76, "share_of_its_oxygens_on_Si": 0.62, "share_of_its_oxygens_on_Hf": 0.38}, "La": {"effective_coordination_number": 5.06, "oxygen_bond_angstrom": 2.402, "share_of_its_oxygens_on_Si": 0.47, "share_of_its_oxygens_on_Hf": 0.53}}, "Si_O_Si_bridges": 42, "oxygens_on_one_Si": 12, "O_O_bonds": 0}, "structure_from_the_learned_potentials": {"cell_angstrom": [10.5, 10.5, 30.0], "elements": "Si O Si Si Si O O O O Si O O Si O O O O O Si O O Si O O Si Si O Si O Si O O O O Si O O Si O Si O O O Si Si O Si Si Si O Si O O O Si O O O O O O O O Si O O O O O Si O O O Hf Hf Hf Hf Hf Hf O Hf O Hf O O O O O Hf Hf O O O O Hf O O O Hf O O O O O Hf O O O O Hf Hf Hf Hf O O O O O O O O Hf O Hf O O O Hf O O O O Hf O O O O Hf O Hf O O Hf O O O O La Ba La O O O La O O Ba Ba O La O Ba", "tags": "111101100011101111100011001001100010010001111001001111000110010000110111121221211111212122211222211112121211212212112211112112211122112222221222111111111111111111", "positions_angstrom": [[0.567, 0.586, 13.656], [7.732, 10.12, 11.958], [6.406, 9.358, 11.456], [2.64, 7.899, 9.58], [8.864, 7.868, 6.6], [10.154, 0.556, 12.292], [0.556, 3.599, 12.532], [5.533, 2.681, 6.937], [7.373, 4.471, 6.297], [2.384, 2.802, 9.153], [9.524, 5.55, 15.8], [9.212, 3.89, 10.583], [4.568, 4.506, 12.092], [10.433, 10.126, 8.828], [3.303, 9.376, 9.637], [8.793, 1.162, 10.09], [9.646, 7.714, 10.445], [3.272, 1.597, 9.916], [8.23, 7.501, 9.664], [9.747, 3.645, 5.648], [7.304, 3.575, 8.741], [9.928, 2.061, 6.028], [5.791, 8.492, 12.639], [10.49, 7.075, 12.912], [4.35, 5.27, 9.057], [6.373, 3.944, 7.448], [1.881, 7.744, 11.05], [0.784, 9.171, 7.816], [3.167, 4.187, 8.938], [1.983, 3.108, 13.195], [2.109, 3.587, 14.717], [6.188, 0.344, 5.918], [8.029, 0.079, 7.764], [1.421, 7.861, 8.501], [0.278, 4.029, 11.001], [2.064, 2.247, 7.689], [4.922, 0.519, 8.271], [6.783, 2.739, 13.508], [10.311, 8.581, 6.679], [8.949, 4.845, 6.43], [3.718, 6.763, 9.136], [0.654, 5.571, 10.756], [10.299, 1.402, 14.82], [8.497, 4.522, 9.284], [4.189, 0.255, 9.677], [1.906, 10.106, 7.133], [2.13, 1.106, 6.556], [8.673, 0.907, 11.714], [5.07, 1.144, 6.771], [5.334, 5.141, 7.788], [3.628, 8.653, 16.99], [5.326, 10.422, 10.8], [5.912, 1.694, 14.37], [7.862, 5.911, 9.876], [7.746, 10.481, 6.158], [3.649, 1.097, 5.972], [9.071, 6.394, 5.925], [4.954, 4.966, 10.538], [5.835, 3.535, 12.395], [9.815, 1.931, 7.657], [0.899, 1.515, 5.557], [7.454, 3.952, 14.356], [9.45, 4.824, 7.987], [9.256, 0.728, 8.596], [8.181, 7.773, 8.085], [7.981, 8.925, 5.718], [3.176, 3.652, 12.216], [7.972, 2.102, 12.537], [8.751, 1.072, 5.441], [0.371, 7.064, 11.37], [6.999, 8.289, 10.335], [1.063, 3.04, 10.011], [1.91, 9.072, 20.631], [7.072, 9.221, 24.13], [5.39, 7.624, 19.129], [8.822, 6.637, 23.031], [5.319, 1.385, 23.029], [3.562, 4.992, 20.41], [5.319, 6.634, 23.032], [8.82, 6.404, 20.795], [7.141, 5.044, 20.401], [0.111, 1.083, 19.055], [8.802, 2.361, 19.168], [3.592, 1.149, 18.932], [1.818, 0.016, 24.5], [8.854, 3.858, 20.645], [0.074, 5.228, 22.552], [1.753, 6.401, 20.856], [0.071, 9.224, 24.131], [1.819, 6.635, 23.036], [0.067, 10.478, 22.547], [1.864, 1.135, 20.88], [5.346, 3.909, 20.596], [3.568, 10.473, 22.545], [0.071, 3.972, 24.133], [7.071, 2.498, 22.741], [1.818, 2.822, 24.556], [5.41, 6.405, 20.839], [8.849, 7.815, 18.863], [1.762, 3.903, 20.605], [7.106, 6.393, 18.772], [8.822, 8.073, 24.558], [1.668, 1.988, 17.084], [5.319, 0.014, 24.501], [7.054, 10.231, 20.415], [0.071, 7.754, 22.741], [5.339, 2.452, 17.086], [0.08, 6.46, 18.807], [8.818, 0.014, 24.505], [3.593, 10.304, 20.424], [8.821, 1.386, 23.03], [3.571, 9.221, 24.129], [0.123, 10.2, 20.487], [1.82, 8.075, 24.559], [5.309, 1.124, 20.887], [8.849, 9.1, 20.458], [7.072, 10.471, 22.545], [3.569, 7.748, 22.743], [0.237, 8.985, 18.78], [7.014, 8.928, 18.745], [5.272, 9.091, 20.566], [5.295, 2.447, 19.144], [0.07, 2.506, 22.738], [1.85, 2.43, 19.156], [0.026, 3.636, 18.695], [7.071, 7.748, 22.742], [8.817, 5.264, 24.502], [1.808, 7.614, 19.183], [8.794, 1.102, 20.872], [2.155, 7.919, 16.803], [5.32, 2.822, 24.555], [3.566, 5.221, 22.549], [0.021, 5.038, 20.347], [7.145, 3.662, 18.806], [7.068, 5.222, 22.547], [3.569, 2.499, 22.741], [5.318, 5.263, 24.505], [3.569, 3.97, 24.132], [8.822, 2.822, 24.558], [1.817, 1.387, 23.027], [3.535, 3.654, 18.834], [5.32, 8.073, 24.556], [7.07, 3.97, 24.13], [1.82, 5.265, 24.512], [3.828, 9.926, 16.006], [7.01, 1.109, 18.954], [0.974, 9.668, 14.326], [0.174, 0.093, 16.886], [3.498, 8.196, 13.451], [0.043, 7.378, 15.406], [4.631, 5.802, 13.028], [1.964, 1.448, 13.253], [3.546, 9.005, 18.63], [3.649, 1.84, 15.793], [4.965, 7.714, 16.986], [3.568, 6.459, 19.015], [6.857, 0.17, 16.474], [7.281, 6.041, 12.676], [8.974, 1.822, 17.15], [10.364, 3.461, 16.04], [9.084, 8.517, 16.854], [6.595, 4.85, 16.59]]}, "structure_after_r2SCAN": {"cell_angstrom": [10.5, 10.5, 30.0], "elements": "Si O Si Si Si O O O O Si O O Si O O O O O Si O O Si O O Si Si O Si O Si O O O O Si O O Si O Si O O O Si Si O Si Si Si O Si O O O Si O O O O O O O O Si O O O O O Si O O O Hf Hf Hf Hf Hf Hf O Hf O Hf O O O O O Hf Hf O O O O Hf O O O Hf O O O O O Hf O O O O Hf Hf Hf Hf O O O O O O O O Hf O Hf O O O Hf O O O O Hf O O O O Hf O Hf O O Hf O O O O La Ba La O O O La O O Ba Ba O La O Ba", "tags": "111101100011101111100011001001100010010001111001001111000110010000110111121221211111212122211222211112121211212212112211112112211122112222221222111111111111111111", "positions_angstrom": [[0.695, 0.642, 13.413], [7.776, 10.117, 11.946], [6.428, 9.381, 11.444], [2.655, 7.907, 9.565], [8.864, 7.868, 6.6], [10.246, 0.516, 12.086], [0.616, 3.699, 12.466], [5.533, 2.681, 6.937], [7.373, 4.471, 6.297], [2.384, 2.802, 9.153], [9.419, 5.716, 15.496], [9.207, 3.902, 10.574], [4.68, 4.516, 12.009], [10.433, 10.126, 8.828], [3.325, 9.378, 9.631], [8.749, 1.186, 10.042], [9.651, 7.756, 10.409], [3.263, 1.592, 9.906], [8.225, 7.518, 9.659], [9.747, 3.645, 5.648], [7.304, 3.575, 8.741], [9.928, 2.061, 6.028], [5.824, 8.498, 12.612], [10.498, 7.056, 12.829], [4.35, 5.27, 9.057], [6.373, 3.944, 7.448], [1.895, 7.749, 11.027], [0.784, 9.171, 7.816], [3.167, 4.187, 8.938], [2.091, 3.174, 12.998], [2.291, 3.697, 14.485], [6.188, 0.344, 5.918], [8.029, 0.079, 7.764], [1.421, 7.861, 8.501], [0.277, 4.07, 10.935], [2.064, 2.247, 7.689], [4.922, 0.519, 8.271], [6.862, 2.753, 13.34], [10.311, 8.581, 6.679], [8.949, 4.845, 6.43], [3.718, 6.763, 9.136], [0.637, 5.605, 10.627], [10.409, 1.502, 14.527], [8.486, 4.534, 9.282], [4.197, 0.265, 9.684], [1.906, 10.106, 7.133], [2.13, 1.106, 6.556], [8.729, 0.886, 11.649], [5.07, 1.144, 6.771], [5.334, 5.141, 7.788], [3.819, 8.876, 16.662], [5.346, 10.45, 10.798], [5.987, 1.692, 14.158], [7.87, 5.93, 9.873], [7.746, 10.481, 6.158], [3.649, 1.097, 5.972], [9.071, 6.394, 5.925], [5.044, 5.045, 10.487], [5.909, 3.478, 12.201], [9.815, 1.931, 7.657], [0.899, 1.515, 5.557], [7.515, 3.98, 14.164], [9.45, 4.824, 7.987], [9.256, 0.728, 8.596], [8.181, 7.773, 8.085], [7.981, 8.925, 5.718], [3.239, 3.733, 11.983], [8.107, 2.102, 12.477], [8.751, 1.072, 5.441], [0.383, 7.08, 11.293], [7.005, 8.331, 10.303], [1.043, 3.042, 9.973], [2.129, 9.386, 20.261], [7.285, 9.562, 23.74], [5.598, 7.925, 18.792], [9.035, 6.978, 22.641], [5.532, 1.726, 22.638], [3.752, 5.284, 20.034], [5.532, 6.975, 22.642], [9.044, 6.741, 20.383], [7.339, 5.343, 20.032], [0.295, 1.369, 18.715], [9.001, 2.659, 18.814], [3.805, 1.43, 18.49], [2.031, 0.356, 24.109], [9.069, 4.182, 20.276], [0.288, 5.569, 22.162], [1.941, 6.708, 20.469], [0.284, 9.564, 23.74], [2.032, 6.976, 22.645], [0.28, 10.818, 22.156], [2.09, 1.457, 20.484], [5.542, 4.233, 20.212], [3.781, 10.813, 22.154], [0.284, 4.312, 23.742], [7.284, 2.839, 22.35], [2.031, 3.162, 24.166], [5.626, 6.725, 20.472], [9.029, 8.091, 18.588], [1.95, 4.21, 20.218], [7.297, 6.69, 18.422], [9.034, 8.413, 24.168], [1.8, 2.208, 16.75], [5.532, 0.354, 24.111], [7.251, 10.547, 20.056], [0.284, 8.094, 22.35], [5.584, 2.768, 16.744], [0.296, 6.739, 18.371], [9.031, 0.355, 24.115], [3.794, 10.625, 20.039], [9.034, 1.726, 22.64], [3.784, 9.562, 23.739], [0.332, 10.493, 20.133], [2.033, 8.416, 24.169], [5.502, 1.449, 20.498], [9.044, 9.425, 20.13], [7.285, 10.812, 22.155], [3.782, 8.088, 22.353], [0.417, 9.246, 18.458], [7.225, 9.217, 18.414], [5.464, 9.412, 20.197], [5.506, 2.752, 18.779], [0.283, 2.846, 22.348], [2.031, 2.722, 18.775], [0.22, 3.924, 18.306], [7.284, 8.089, 22.351], [9.03, 5.604, 24.112], [2.011, 7.905, 18.82], [8.985, 1.427, 20.502], [2.364, 8.102, 16.492], [5.533, 3.162, 24.165], [3.779, 5.561, 22.159], [0.231, 5.339, 19.944], [7.348, 3.956, 18.462], [7.281, 5.563, 22.157], [3.782, 2.839, 22.351], [5.531, 5.604, 24.114], [3.782, 4.311, 23.742], [9.035, 3.163, 24.168], [2.03, 1.728, 22.637], [3.724, 3.942, 18.46], [5.534, 8.413, 24.165], [7.283, 4.31, 23.74], [2.033, 5.605, 24.121], [3.944, 10.117, 15.646], [7.214, 1.401, 18.586], [1.106, 9.742, 14.109], [0.38, 0.303, 16.575], [3.539, 8.152, 13.43], [0.122, 7.497, 15.272], [4.772, 5.731, 13.042], [2.055, 1.523, 12.978], [3.743, 9.284, 18.269], [3.858, 2.026, 15.593], [5.174, 7.966, 16.631], [3.782, 6.751, 18.662], [7.117, 0.364, 16.155], [7.432, 6.113, 12.69], [9.159, 2.073, 16.812], [10.456, 3.639, 15.662], [9.238, 8.781, 16.531], [6.721, 5.161, 16.279]]}, "run_times": ["melt and quench of 2 cells with the learned potential PET-MAD, 64 runs (162 atoms): 1,986 to 5,332 s each on 4 vCPUs (AMD EPYC, Intel Xeon).", "r²SCAN relaxation, 128 runs (162 atoms): 138 to 1,000 s each on 16 vCPUs (AMD EPYC, Intel Xeon).", "HSE06 single point, 4 runs (162 atoms): 457 to 751 s each on 16 vCPUs (AMD EPYC)."]}